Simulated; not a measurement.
{"formula": "NdPt2B", "space_group": "P6_222", "property": "optical response and colour of a metal", "method": {"name": "r²SCAN", "program": "our DFT code", "known_error": "In our tests on 21 metals, its reflectance near 633 nm missed the measured one by 4 percentage points in the median, but by 19 to 28 in copper, TiN and AuAl₂, and in an earlier test by 38 in VN."}, "notes": ["The spectrum is that of independent particles, without local fields or spin–orbit coupling. The free electrons' damping isn't calculated, but taken as 0.1 eV. The transitions between bands are smeared by 0.1 eV, and their lifetimes, which would smooth peaks and dips, are left out.", "A reflectance is a flat surface's at normal incidence, and the colour is that of its mirror reflection in daylight. They and ε are means over polarisations. The film is free-standing and has that mean ε, and the sunlight is AM1.5G. The sphere is far smaller than the wavelength, and a value for a range is a mean over photon energy.", "The 4f electrons of Nd are held in the core, so every transition from or to them is missing.", "The lowest plasmon is taken as the first energy at which ε₁ rises through zero with an ε₂ under 2, or under 5 if that zero is sharp. The strongest peak of energy loss can lie far higher. Over 8 eV ε₁ often grazes zero, so the plasmon can be many eV wide, and another zero could have counted. Its energy hasn't been tested against measurement.", "The remaining notes are on the crystal's structure and ground state.", "Nd is calculated as trivalent, with its 4f electrons held in the core, so their moment and levels are left out. Its PAW file is pslibrary's, regenerated with an added f projector that was set by agreement with VASP.", "The ground state's values with spin–orbit coupling are our DFT code's without it, plus the changes that VASP finds in r²SCAN, since our DFT code can't add it with our PAW files that hold 4f electrons in the core."], "values": {"unscreened_plasma_energy_of_free_electrons_eV": 2.24, "least_unscreened_plasma_energy_over_polarisations_eV": 1.98, "polarisation_of_plasmon_and_onset": "along c", "lowest_plasmon_eV": 11.71, "interband_onset_eV": null, "reflectance_percent": {"450 nm": 45, "550 nm": 43, "633 nm": 53, "650 nm": 54}, "permittivity_at_633_nm": {"ε1": -0.87, "ε2": 19}, "interband_ε2": {"0.5 eV": 31, "0.75 eV": 37, "1 eV": 39, "1.25 eV": 32, "1.5 eV": 27, "2 eV": 18, "3 eV": 13, "5 eV": 9.7}, "plasmonic_quality_−ε1/ε2_at_633_nm": 0.05, "colour_CIELAB": {"L*": 73, "a*": 7, "b*": 1, "C*": 7}, "sunlight_absorbed_by_an_opaque_piece_percent": 47, "daylight_through_a_10_nm_film_percent": 31, "width_of_hyperbolic_range_eV": 0.0, "absorption_of_a_small_sphere_in_water_um2_per_um3": {"400 to 700 nm": 15, "700 to 1350 nm": 4.6}, "mean_interband_ε2_from_800_to_2500_nm": 34}, "structure": {"cell": {"a": 5.448, "c": 8.009}, "sites": [["Nd", "3c", 0.5, 0, 0], ["Pt", "6i", 0.154, 0.308, 0], ["B", "3d", 0.5, 0, 0.5]], "relaxed_in": "r²SCAN", "starting_structure": "a measured one from the Crystallography Open Database"}, "ground_state": {"method": "r²SCAN", "program": "our DFT code", "energy_above_hull_meV_per_atom": 0, "magnetic_order_without_4f_moments": "none"}, "notes_on_the_results": {"notes": ["The free electrons' plasma energy is 2.24 eV (2.0 across c and 2.7 along c). The plasmon is given for light polarised along c, where the crystal conducts best. That polarisation's ε₁ first rises through zero at 0.33 eV, but with an ε₂ of 55 that is too damped to count as a plasmon. The lowest zero that is sharp, or has little loss, is the plasmon at 11.71 eV.", "Up to 8 eV, the mean ε₂ of the transitions between bands has a local peak of 42 at 0.9 eV. For light polarised along c, the ε₂ of the transitions between bands is already over 1 at 0.3 eV, the lowest energy that is looked at, so no onset is given. A clear window, in which it stays under 1 just above the plasmon, is looked for only where the plasmon lies under 5 eV.", "At 633 nm, by axis, ε is −1.7 + 21i across c and 0.75 + 15i along c. Depending on the polarisation, it reflects 56% across c and 48% along c, a contrast of 8 points.", "Between 0.5 and 5 eV, a small sphere of it in water absorbs with its most prominent peak at 2.20 eV, where its cross-section for each volume is 16 μm² per μm³ and ε is 2.5 + 10i for the polarisation that absorbs most. By 5 eV that cross-section has risen further, to 52. The sphere's plasmon needs ε₁ near −3.5 and a small ε₂.", "From 0.92 eV to 1.71 eV, ε₁ is negative for one polarisation and positive for another, and that is the widest of several such stretches. But to count as hyperbolic it has to be larger in size than ε₂ in both, and no such range is 0.05 eV wide. Within that stretch it comes nearest at 1.16 eV, where ε is 18 + 36i across c and −11 + 32i along c."]}, "run_times": {"this_property": ["Our DFT code, r²SCAN single point with independent-particle optics (12 atoms, 384 k-points, 107 empty bands): 47 min on 4 vCPUs (AMD EPYC)."]}}